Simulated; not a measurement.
{"formula": "Sc2SeS2", "space_group": "Immm", "property": "surface energy and band edges", "of": {"face": "(0 1 0)", "termination": "Sc2SeS2, with Sc2SeS2 at 2.56 Å beneath it as cut"}, "method": {"name": "r²SCAN on a slab, with HSE06 for the band edges that are marked so", "program": "dft", "known_error": "In our tests on ten faces, ionisation energies were on average 0.4 eV off in HSE06 and 0.8 in r²SCAN, and up to 1.1 and 1.7 too low (MgO), and seven faces' affinities 0.3 and 0.4 eV off on average, and up to 0.9 and 1.2; the surface energy is untested."}, "notes": ["The cut breaks 9.0 Sc–S (2.58 Å) bonds per nm², for the two new faces together.", "The slab is bare and stoichiometric. A learned potential (PET-OMat) chose its cut and starting positions, from which r²SCAN relaxed it, with its middle held. A reconstruction may have been missed.", "The remaining notes are on the crystal's structure and ground state.", "The gap in r²SCAN is typically 20 to 30% too narrow, by our tests."], "structure": {"cell": {"a": 3.765, "b": 5.112, "c": 11.86}, "sites": [["Sc", "4i", 0, 0, 0.1631], ["Se", "2b", 0, 0.5, 0.5], ["S", "4j", 0.5, 0, 0.3098]], "relaxed_in": "r²SCAN", "starting_structure": "a calculated one, made by putting other elements into a structure from the Materials Project or the Crystallography Open Database and relaxing it with the learned potential PET-OMat", "slab": {"atoms": 40, "thickness_A": 20.4, "surface_cell": {"a": 3.77, "b": 11.86, "gamma": 90.0}}}, "values": {"surface_energy_J_per_m2": 0.45, "ionisation_energy_eV": 5.94, "electron_affinity_eV": 4.37, "ionisation_energy_hse06_eV": 6.22, "electron_affinity_hse06_eV": 4.1, "gap_at_face_eV": 1.57, "tensile_surface_stress_averaged_over_directions_N_per_m": 0.8, "outer_atoms_move_out_from_slab_middle_A": {"Sc": -0.16, "Se": 0.41, "S": 0.04}}, "ground_state": {"method": "r²SCAN", "program": "dft", "energy_above_hull_meV_per_atom": 13, "magnetic_order": "none"}, "run_times": {"this_property": ["The learned potential PET-OMat, first guess at the structure, which DFT may not use (5 atoms): 8 s on 4 vCPUs (Intel Xeon).", "The learned potential PET-OMat, screening and relaxations of candidate slabs, 3 runs (at most 128 atoms): from 22 s (1 face) to 2.1 min (14 faces) on 16 vCPUs, summing to 2.8 min.", "r²SCAN relaxation in a fixed cell (15 atoms, 15 k-points, cell with vacuum, 5 steps): 14 s on 4 vCPUs (AMD EPYC 9R45).", "r²SCAN relaxation in a fixed cell, 5 runs (cell with vacuum): from 17 s (25 atoms, 15 k-points, 6 steps) to 29 s (40 atoms, 10 k-points, 6 steps) on 16 vCPUs (AMD EPYC), summing to 1.8 min.", "r²SCAN single point, 9 runs: from 3 s (5 atoms, 108 k-points) to 37 s (30 atoms, 12 k-points, cell with vacuum) on 4 vCPUs, summing to 2.7 min.", "r²SCAN single point, 3 runs (12 k-points, cell with vacuum): from 14 s (30 atoms) to 16 s (40 atoms) on 16 vCPUs (AMD EPYC), summing to 46 s.", "r²SCAN single point with band energies, 3 runs (cell with vacuum): from 26 s (25 atoms, 18 k-points, bands at 32 k-points) to 40 s (40 atoms, 12 k-points, bands at 29 k-points) on 16 vCPUs (AMD EPYC), summing to 98 s.", "r²SCAN single point with band energies (5 atoms, 72 k-points, bands at 1 k-point): 6 s on 4 vCPUs (AMD EPYC).", "HSE06 single point with band energies (5 atoms, 72 k-points, bands at 3 k-points): 8 s on 16 vCPUs (AMD EPYC).", "HSE06 single point, 3 runs (cell with vacuum): from 2.4 min (15 atoms, 8 k-points) to 8.6 min (30 atoms, 6 k-points) on 16 vCPUs (AMD EPYC), summing to 18 min.", "Together these used 6.8 vCPU-hours.", "These runs were for 3 cuts of its faces together."]}}